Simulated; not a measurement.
{"formula": "Sn7GeO16", "space_group": "Immm", "property": "surface energy and band edges", "of": {"face": "(1 1 0)", "terminations": ["4 O, with Sn3Ge at 0.90 Å beneath it as cut", "4 O, with 4 Sn at 0.93 Å beneath it as cut"]}, "method": {"name": "r²SCAN on a slab, with HSE06 for the band edges that are marked so", "program": "dft", "known_error": "In our tests on ten faces, ionisation energies were on average 0.4 eV off in HSE06 and 0.8 in r²SCAN, and up to 1.1 and 1.7 too low (MgO), and seven faces' affinities 0.3 and 0.4 eV off on average, and up to 0.9 and 1.2; the surface energy is untested."}, "notes": ["The cut breaks 11.7 Sn–O (2.02 to 2.09 Å) and 1.7 Ge–O (1.97 Å) bonds per nm², for the two new faces together.", "The slab's two sides differ, so its energy and stress are their means, and any pair of numbers is in the order of the terminations.", "The slab is bare and stoichiometric. A learned potential (PET-OMat) chose its cut and starting positions, from which r²SCAN relaxed it, with its middle held. A reconstruction may have been missed.", "The values leave out spin–orbit coupling.", "The remaining notes are on the crystal's structure and ground state.", "The gap of an oxide of Zn, Cd, In or tetravalent Sn in r²SCAN is often half the real one."], "structure": {"cell": {"a": 6.671, "b": 6.682, "c": 12.634}, "sites": [["Sn", "2a", 0, 0, 0], ["Sn", "4i", 0, 0, 0.2544], ["Sn", "4j", 0.5, 0, 0.1233], ["Sn", "4j", 0.5, 0, 0.3765], ["Ge", "2c", 0.5, 0.5, 0], ["O", "4e", 0.3035, 0, 0], ["O", "4f", 0.2051, 0.5, 0], ["O", "8l", 0, 0.1872, 0.3849], ["O", "8l", 0, 0.1944, 0.1268], ["O", "8m", 0.3064, 0, 0.2491]], "relaxed_in": "r²SCAN", "starting_structure": "an ordered model of a disordered alloy, made by putting other elements into a structure from the Materials Project or the Crystallography Open Database and relaxing it with the learned potential PET-OMat", "slab": {"atoms": 120, "thickness_A": 23.6, "surface_cell": {"a": 7.89, "b": 7.89, "gamma": 106.5}}}, "values": {"mean_surface_energy_J_per_m2": 1.38, "ionisation_energy_eV": [8.29, 8.37], "electron_affinity_eV": [6.54, 6.62], "ionisation_energy_hse06_eV": [9.21, 9.29], "electron_affinity_hse06_eV": [6.37, 6.45], "mean_tensile_surface_stress_averaged_over_directions_N_per_m": 2.0, "outer_atoms_move_out_from_slab_middle_A": [{"O": {"least": 0.04, "greatest": 0.2}}, {"O": 0.13}]}, "ground_state": {"method": "r²SCAN", "program": "dft", "energy_above_hull_meV_per_atom": 20, "magnetic_order": "none"}, "run_times": {"this_property": ["The learned potential PET-OMat, first guess at the structure, which DFT may not use (24 atoms): 9 s on 4 vCPUs (Intel Xeon).", "The learned potential PET-OMat, screening and relaxations of candidate slabs, 4 runs: from 84 s (at most 128 atoms, 1 face) to 6.2 min (at most 128 atoms, 13 faces) on 16 vCPUs, summing to 12 min.", "r²SCAN relaxation in a fixed cell, 6 runs (cell with vacuum): from 34 s (72 atoms, 9 k-points, 5 steps) to 92 s (144 atoms, 6 k-points, 6 steps) on 16 vCPUs (AMD EPYC), summing to 6.5 min.", "r²SCAN single point, 8 runs (cell with vacuum): from 13 s (72 atoms, 4 k-points) to 62 s (144 atoms, 6 k-points) on 16 vCPUs (AMD EPYC), summing to 5.3 min.", "r²SCAN single point, 5 runs: from 11 s (24 atoms, 54 k-points) to 54 s (96 atoms, 2 k-points, cell with vacuum) on 4 vCPUs (AMD EPYC), summing to 2.4 min.", "r²SCAN single point with band energies, 3 runs (cell with vacuum): from 1.9 min (120 atoms, 9 k-points, bands at 13 k-points) to 2.2 min (144 atoms, 6 k-points, bands at 14 k-points) on 16 vCPUs (AMD EPYC), summing to 6.2 min.", "r²SCAN single point with band energies, 2 runs (24 atoms, bands at 1 k-point): 9 s (32 k-points) and 9 s (3×3×3 k-mesh) on 4 vCPUs (AMD EPYC).", "HSE06 single point (24 atoms, 32 k-points): 17 s on 16 vCPUs (AMD EPYC).", "HSE06 single point, 3 runs (cell with vacuum): from 12 min (72 atoms, 4 k-points) to 25 min (96 atoms, 2 k-points) on 16 vCPUs (AMD EPYC), summing to 62 min.", "Together these used 25 vCPU-hours.", "These runs were for 3 cuts of its faces together."]}}